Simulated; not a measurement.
{"formula": "MoFe2B4", "space_group": "Immm", "property": "surface energy and work function", "of": {"face": "(1 1 2)", "termination": "B, with FeB at 0.13 Å beneath it as cut"}, "method": {"name": "r²SCAN on a slab", "program": "dft", "known_error": "In our r²SCAN tests on four faces of Fe and Ni, work functions were 0.25 to 1.0 eV too low, and Fe's mean surface energy matched measurement; other magnets' are untested."}, "notes": ["The slab was started in the crystal's magnetic order, and no other was tried at the face.", "The surface stress is rough: in our test on one face of a metal, it went from 0.8 to 1.9 N/m with the mesh and the thickness.", "The moments are sizes, for each element's outermost atoms, however deep those lie. Each is within a sphere whose radius is about 0.4 of its atom's shortest bond, so a change in that bond at the face changes the value by that alone.", "The slab is bare and stoichiometric. A learned potential (PET-OMat) chose its cut and starting positions, from which r²SCAN relaxed it. A reconstruction may have been missed, and no other thickness was tried.", "The remaining notes are on the crystal's structure and ground state.", "r²SCAN puts the magnetic metals Cr, Fe and Co too low in energy beside many of their compounds, so one that has been made can seem unstable, most of all where that element is among its competing phases.", "r²SCAN can give a metal moments that are too large, or that the real one lacks, and can choose the wrong order."], "caution": "The crystal's structure or ground state is in some doubt; see the notes after the results.", "structure": {"cell": {"a": 2.968, "b": 3.103, "c": 12.72}, "sites": [["Mo", "2a", 0, 0, 0], ["Fe", "4j", 0.5, 0, 0.1842], ["B", "4i", 0, 0, 0.4273], ["B", "4j", 0.5, 0, 0.3504]], "relaxed_in": "r²SCAN", "starting_structure": "a calculated one from the Materials Project", "slab": {"atoms": 84, "thickness_A": 12.2, "surface_cell": {"a": 6.71, "b": 8.59, "gamma": 89.4}}}, "values": {"surface_energy_J_per_m2": 2.02, "work_function_eV": 4.81, "tensile_surface_stress_averaged_over_directions_N_per_m": 2.9, "outer_atoms_move_out_from_slab_middle_A": {"B": -0.12}, "moment_within_spheres_of_topmost_atoms_μB": {"Fe": 2.4}, "their_moment_within_spheres_in_the_crystal_μB": {"Fe": 1.92}}, "ground_state": {"method": "r²SCAN", "program": "dft", "energy_above_hull_meV_per_atom": 30, "magnetic_order": "antiferromagnetic"}, "notes_on_the_results": {"notes": ["The cut breaks 20.8 Fe–B (2.11 to 2.19 Å), 20.8 Mo–B (2.34 to 2.46 Å), 6.9 B–B (1.78 Å), 6.9 Fe–Fe (2.71 to 2.73 Å), 6.9 Mo–Fe (2.77 Å) and 6.9 Mo–Mo (2.97 to 3.10 Å) bonds per nm², for the two new faces together.", "The remaining notes are on the crystal's structure and ground state.", "In its magnetic order, a distortion strains the crystal by up to 0.2%, which is averaged out in the structure that is given."]}, "run_times": {"this_property": ["The learned potential PET-OMat, first guess at the structure, which DFT may not use (14 atoms): 9 s on 4 vCPUs (AMD EPYC).", "The learned potential PET-OMat, screening and relaxations of candidate slabs, 4 runs: from 35 s (at most 168 atoms, 2 faces) to 1.8 min (at most 96 atoms, 11 faces) on 16 vCPUs, summing to 4.1 min.", "r²SCAN relaxation in a fixed cell, 4 runs (spin-polarised, cell with vacuum): from 37 s (28 atoms, 78 k-points, 4 steps) to 4.9 min (84 atoms, 30 k-points, 7 steps) on 16 vCPUs (AMD EPYC), summing to 11 min.", "r²SCAN single point, 8 runs (spin-polarised): from 31 s (28 atoms, 171 k-points, cell with vacuum) to 4.5 min (84 atoms, 63 k-points, cell with vacuum) on 16 vCPUs (AMD EPYC), summing to 18 min.", "Together these used 8.9 vCPU-hours.", "These runs were for 4 cuts of its faces together."]}}